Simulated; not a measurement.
{"what": "The passage of one Bi atom through monolayer h-BN with a four-atom hole (one B and its three neighbours).", "series": ["Metals through monolayer h-BN with a four-atom hole (one B and its three neighbours) (the metal changes)", "Bi through openings in monolayer h-BN (the opening changes)"], "method": "Plane-wave PAW DFT in our DFT code, with a smooth cutoff about 510 eV, Gaussian smearing of 0.01 eV, a dipole correction and a search for lower electronic states at each minimum and top. Structures, and every value that names no other method, are from r²SCAN+rVV10 on Γ alone, at its own lattice constant. The values of HSE06+rVV10, rev-vdW-DF2, RPBE are single points at those structures, and not their own minima or saddles. HSE06's rVV10 has our DFT code's own fitted damping. RPBE has no dispersion. The periodic cell is neutral, with one guest, and the sheet free-standing, with no substrate, metal film or field. Energies are static, with no zero-point or thermal terms, and with collinear spin and no spin–orbit coupling.", "search": "The learned potential PET-MAD-S 1.6 proposed the structures: it dropped the atom on up to ten spots of each face (or of one, where they're alike) and put it at 16 random places in the sheet, all within 3.1 Å of the defect's middle, and relaxed 6 ways through, of which 2 had their minima relaxed in DFT. The minima and tops given here were then relaxed in r²SCAN+rVV10, with every atom free and the cell fixed, the tops by a climbing elastic band. The atom was also dropped into the widest channel in r²SCAN+rVV10 itself. The path is the lowest over all those hops, which may be joined through copies by symmetry. Hops that looked far lower than the highest weren't climbed. No path was tried on which the atom stays behind in place of one of the sheet's, so a lower route may exist.", "lab_check": "The barriers are unchecked, as we found no measured one for a metal's passage through a known opening. Against related measurements, mostly on supported sheets or bulk crystals, r²SCAN+rVV10 missed two of our marks. Taking a top under the free atom's energy plus 0.3 eV as passable, it gave 4 of 5 reported outcomes (3 of them inferred with DFT's help), but not the only one that was blocked, Au at bilayer silica. For K on graphene it gave a binding 46% (0.46 eV) stronger, and a height just over 7% lower, than those on graphite, against marks of 25% and 7%. It met our marks on 6 bond lengths in graphene's holes (1.2% off on average; 4 are EXAFS fits of N-doped carbon powders) and on adatoms' sites and magnetism (5 of 6 right, but not Co's site).", "known_errors": "The search can miss a lower path or minimum. A second one, with other random starts and twice the effort, moved 5 of 58 random cases' barriers by over 0.1 eV: one down by 0.4 eV (53%), and four up by 8 to 14%. Another learned potential led DFT to a barrier over 0.1 eV lower in 2 of 27 (by 4 to 5%), and to such a deeper minimum in 1 of 28 (by 7% of its binding). Cells about twice as large moved 10 barriers by 0.05 eV on average (1.5% of their mean, but 45% of the smallest), and their binding energies by up to 7%, though the cases that depend most on the k-mesh weren't among them. In 4 cases VASP, on the same structures, differed by up to 0.02 eV in the barrier (at most 8%) and up to 0.13 eV in the binding energy (29% of that one).", "definitions": "A minimum counts if the guest has pulled none of the sheet's atoms from its place and lies within 3.9 Å of the defect's axis, or else only where no other was found. A landing is the lowest such one that an atom dropped from that side relaxed into, which can lie within the sheet, or at which the proposed paths stopped at over 0.5 Å from the middle on that side, if the way from there has the same top. A barrier is the path's top over that landing, so it leaves out the energy to get away again afterwards. The binding energy is the free atom's and the empty sheet's, less that of the deepest minimum that counts, which needn't lie on the path. A height is over the sheet's middle plane, as that lies about the atom. The solid metal is rhombohedral Bi.", "empty_sheet": {"cell": "B35N33", "unstrained_lattice_constant_A": 2.499, "faces_are_alike": true, "widest_straight_channel_radius_to_the_nuclei_A": 2.35, "buckling_A": 0.0, "cell_moment_muB": {"r²SCAN+rVV10": 0.0, "HSE06+rVV10": 0.0, "rev-vdW-DF2": 0.0, "RPBE": 0.0}, "highest_filled_and_lowest_empty_level_from_the_upper_vacuum_eV": {"r²SCAN+rVV10": [-6.24, -2.05], "HSE06+rVV10": [-6.78, -1.82]}, "about": "This is the lowest form that was found from starts near the plain cut. One whose atoms have hopped to other sites could be lower.", "largest_move_as_the_opening_relaxed_A": 0.27}, "free_atom_moment_muB": {"r²SCAN+rVV10": 3.0, "HSE06+rVV10": 3.0, "rev-vdW-DF2": 3.0, "RPBE": 3.0}, "energies": {"barrier_from_above_eV": {"r²SCAN+rVV10": 3.18, "HSE06+rVV10": 3.18, "rev-vdW-DF2": 3.18, "RPBE": 3.46}, "binding_energy_eV": {"r²SCAN+rVV10": 1.18, "HSE06+rVV10": 1.32, "rev-vdW-DF2": 1.25, "RPBE": 0.53}, "top_over_the_free_atom_eV": {"r²SCAN+rVV10": 1.99, "HSE06+rVV10": 1.86, "rev-vdW-DF2": 1.93, "RPBE": 2.93}, "deepest_minimum_over_the_solid_metal_eV": {"r²SCAN+rVV10": 1.36}, "top_over_the_solid_metal_eV": {"r²SCAN+rVV10": 4.54}, "deepest_minimum_over_an_adatom_on_the_perfect_sheet_eV": {"r²SCAN+rVV10": -1.01, "HSE06+rVV10": -1.14, "rev-vdW-DF2": -1.07, "RPBE": -0.65}, "top_over_an_adatom_on_the_perfect_sheet_eV": {"r²SCAN+rVV10": 2.17, "HSE06+rVV10": 2.04, "rev-vdW-DF2": 2.11, "RPBE": 2.81}}, "agreement": {"barrier_from_above": "The 4 functionals span 0.28 eV (9% of r²SCAN+rVV10's value), and agree on the sign.", "binding_energy": "The 4 functionals span 0.79 eV (67% of r²SCAN+rVV10's value), and agree on the sign.", "top_over_the_free_atom": "The 4 functionals span 1.07 eV (54% of r²SCAN+rVV10's value), and agree on the sign."}, "rates": {"about": "log₁₀ of the passages a second of an atom at the upper landing, by Arrhenius's law with an assumed, and not calculated, attempt frequency of 10¹³ per second. It leaves out getting away on the far side, and the atom's leaving by easier ways.", "at_100_C": {"r²SCAN+rVV10": -29.9, "HSE06+rVV10": -29.9, "rev-vdW-DF2": -29.9, "RPBE": -33.7, "spread_in_decades": 3.8}, "at_400_C": {"r²SCAN+rVV10": -10.8, "HSE06+rVV10": -10.8, "rev-vdW-DF2": -10.8, "RPBE": -12.9, "spread_in_decades": 2.1}}, "landing_from_above": {"height_A": 1.94, "nearest_neighbours_A": {"B": [2.33, 2.33]}, "guest_hirshfeld_moment_muB": 0.77, "guest_bader_charge_e": 0.09, "sheet_bonds_opened": ["B–B from 2.00 to 2.75 Å"], "largest_move_of_a_sheet_atom_A": 0.69, "cell_moment_muB": {"r²SCAN+rVV10": 1.0, "HSE06+rVV10": 1.0, "rev-vdW-DF2": 1.0, "RPBE": 1.0}, "highest_filled_and_lowest_empty_level_from_the_upper_vacuum_eV": {"r²SCAN+rVV10": [-4.69, -3.31], "HSE06+rVV10": [-4.92, -3.16]}}, "top_of_the_path": {"height_A": -0.07, "nearest_neighbours_A": {"B": [2.29, 2.35, 2.43]}, "guest_hirshfeld_moment_muB": 0.07, "guest_bader_charge_e": -0.05, "sheet_bonds_opened": ["B–B from 2.00 to 2.82 Å", "B–B from 2.00 to 2.98 Å"], "largest_move_of_a_sheet_atom_A": 1.16, "cell_moment_muB": {"r²SCAN+rVV10": 1.0, "HSE06+rVV10": 1.0, "rev-vdW-DF2": 1.0, "RPBE": 1.0}, "highest_filled_and_lowest_empty_level_from_the_upper_vacuum_eV": {"r²SCAN+rVV10": [-3.4, -2.41], "HSE06+rVV10": [-3.65, -2.19]}, "energy_of_bending_the_sheet_alone_eV": 4.99}, "path": {"about": "From above to below, in r²SCAN+rVV10. Energies count from the landing from above, and the images' include the smearing's entropy.", "steps": [{"minimum_eV": 0.0, "height_A": 1.94, "nearest_neighbours_A": {"B": [2.33, 2.33]}}, {"hop": "climbed", "top_eV": 3.18, "images_height_A": [1.94, 1.89, 1.56, 0.92, -0.07, -1.09, -1.69, -1.89, -1.94], "images_eV": [0.0, 0.13, 0.75, 2.33, 3.18, 2.14, 0.62, 0.12, 0.0], "images_cell_moment_muB": [1.0, 1.0, 1.0, 1.0, 1.0, 1.0, 1.0, 1.0, 1.0]}, {"minimum_eV": 0.0, "height_A": -1.94, "nearest_neighbours_A": {"B": [2.33, 2.33]}}], "crosses_this_far_from_the_axis_A": 0.4}, "structures": {"about": "Cartesian positions in Å, from r²SCAN+rVV10, of the guest and of 24 of the sheet's atoms about its way.", "cell": [[14.996, 0.0, 0.0], [-7.498, 12.987, 0.0], [0.0, 0.0, 14.0]], "empty": ["B -1.00 2.13 0.00", "B -2.47 4.30 0.00", "N -1.22 3.57 0.00", "B 1.34 -1.93 0.00", "N 2.48 -2.84 0.00", "B 2.34 -0.19 0.00", "N 3.70 -0.73 0.00", "B 1.00 2.13 0.00", "N 2.26 1.31 0.00", "B 0.00 4.34 0.00", "N 1.22 3.57 0.00", "B 3.76 -2.17 0.00", "B 3.61 2.09 0.00", "B -4.96 -0.01 0.00", "N -3.70 -0.73 0.00", "N -4.93 1.43 0.00", "B -3.76 -2.17 0.00", "N -2.48 -2.84 0.00", "B -2.34 -0.19 0.00", "B -3.61 2.09 0.00", "N -2.26 1.31 0.00", "B 0.00 -4.17 0.00", "B -1.34 -1.93 0.00", "N 0.00 -2.61 0.00"], "landing_from_above": ["Bi -0.95 -0.55 2.16", "B -1.07 2.20 0.01", "B -2.49 4.33 -0.15", "N -1.23 3.63 -0.11", "B 1.37 -2.02 0.01", "N 2.52 -2.88 -0.11", "B 2.33 -0.22 0.02", "N 3.70 -0.75 -0.01", "B 0.98 2.13 0.02", "N 2.24 1.29 0.02", "B 0.00 4.36 -0.06", "N 1.20 3.58 -0.01", "B 3.78 -2.18 -0.06", "B 3.59 2.07 -0.01", "B -4.97 0.02 0.12", "N -3.71 -0.68 0.34", "N -4.96 1.46 -0.01", "B -3.70 -2.13 0.33", "N -2.44 -2.88 0.34", "B -2.52 0.13 0.58", "B -3.68 2.17 -0.08", "N -2.37 1.47 0.06", "B 0.04 -4.27 -0.08", "B -1.15 -2.25 0.58", "N 0.09 -2.79 0.06"], "top_of_the_path": ["Bi -0.43 0.14 0.07", "B -1.52 2.18 0.47", "B -2.55 4.35 0.28", "N -1.31 3.58 0.30", "B 1.46 -2.04 -0.41", "N 2.59 -2.91 -0.35", "B 2.48 -0.26 -0.29", "N 3.81 -0.79 -0.28", "B 1.29 2.07 0.24", "N 2.44 1.26 -0.14", "B -0.02 4.26 0.17", "N 1.23 3.51 0.11", "B 3.85 -2.23 -0.28", "B 3.70 2.06 -0.20", "B -5.03 0.04 0.42", "N -3.74 -0.66 0.49", "N -5.11 1.49 0.47", "B -3.68 -2.10 0.16", "N -2.43 -2.81 -0.13", "B -2.61 0.20 0.76", "B -3.93 2.29 0.67", "N -2.74 1.62 1.01", "B 0.06 -4.26 -0.33", "B -1.17 -2.14 -0.36", "N 0.13 -2.78 -0.40"]}, "run_times": ["relaxation with r²SCAN+rVV10 in our DFT code (2 atoms): 4 s on 8 vCPUs (AMD EPYC).", "starting structures, relaxed by the learned potential PET-MAD-S 1.6 (68 atoms): 52 s on 4 vCPUs (AMD EPYC).", "r²SCAN+rVV10 relaxations in our DFT code, with searches for lower electronic states, 22 runs (68 to 69 atoms): 28 to 340 s each on 16 vCPUs (AMD EPYC).", "a search for resting places and paths, by the learned potential PET-MAD-S 1.6 (69 atoms): 215 s on 8 vCPUs (Intel Xeon).", "r²SCAN+rVV10 climbing elastic band in our DFT code, with a search for lower electronic states at its top, 2 runs (69 atoms): 948 to 974 s each on 16 vCPUs (AMD EPYC).", "single points in our DFT code, with searches for lower electronic states, by r²SCAN+rVV10, rev-vdW-DF2, RPBE, 4 runs (1 to 69 atoms): 40 to 135 s each on 16 vCPUs (AMD EPYC).", "HSE06+rVV10 single point in our DFT code, started from r²SCAN+rVV10's, with searches for lower electronic states, 4 runs (1 to 69 atoms): 15 to 24 s each on one H200.", "single points in our DFT code, with searches for lower electronic states, by r²SCAN+rVV10 (68 atoms): 89 s on 16 vCPUs (AMD EPYC).", "r²SCAN+rVV10 relaxation of the solid metal in our DFT code (2 atoms): 11 s on 8 vCPUs (AMD EPYC)."]}